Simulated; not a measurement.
{"formula": "BaN2", "space_group": "C2/c", "property": "surface energy and work function", "of": {"face": "(1 0 -1)", "termination": "BaN2, with BaN2 at 2.88 Å beneath it as cut"}, "method": {"name": "r²SCAN on a slab", "program": "dft", "known_error": "In our r²SCAN tests on four faces of Fe and Ni, work functions were 0.25 to 1.0 eV too low, and Fe's mean surface energy matched measurement; other magnets' are untested."}, "notes": ["The slab was started in the crystal's magnetic order, and no other was tried at the face.", "The surface stress is rough: in our test on one face of a metal, it went from 0.8 to 1.9 N/m with the mesh and the thickness.", "The cut breaks 20.7 Ba–N (2.91 to 2.99 Å) bonds per nm², for the two new faces together.", "The slab is bare and stoichiometric. A learned potential (PET-OMat) chose its cut and starting positions, from which r²SCAN relaxed it. A reconstruction may have been missed, and no other thickness was tried.", "The remaining notes are on the crystal's structure and ground state.", "r²SCAN makes azides too stable beside N₂. So an azide can seem stable though the real one would release energy by giving off N₂."], "caution": "Some of these results are doubtful; see the notes after them.", "values": {"surface_energy_J_per_m2": 0.38, "work_function_eV": 1.56, "tensile_surface_stress_averaged_over_directions_N_per_m": 0.8, "outer_atoms_move_out_from_slab_middle_A": {"N": 0.01, "Ba": -0.11}}, "structure": {"cell": {"a": 7.162, "b": 4.406, "c": 7.324, "beta": 105.28}, "sites": [["Ba", "4e", 0, 0.1989, 0.25], ["N", "8f", 0.2033, 0.3552, 0.9546]], "relaxed_in": "r²SCAN", "starting_structure": "a measured one from the Crystallography Open Database", "slab": {"atoms": 48, "thickness_A": 11.5, "surface_cell": {"a": 8.81, "b": 8.79, "gamma": 90.0}}}, "ground_state": {"method": "r²SCAN", "program": "dft", "energy_above_hull_meV_per_atom": 0, "magnetic_order": "antiferromagnetic"}, "notes_on_the_results": {"notes": ["The slab has a gap of 0.14 eV, at whose middle the Fermi level is taken.", "The atoms of so soft a crystal can stay where the learned potential left them, with forces under the limit, so the outer atoms' moves are unsure.", "The remaining notes are on the crystal's structure and ground state.", "An estimate puts this formula's other structure higher. It rests on a stored DFT result in the DFT code's r²SCAN.", "Only some starts reach its moments, and DFT often gives such a metal moments that the real one lacks, so this one's may not be real.", "In its magnetic order, a distortion strains the crystal by up to 0.3%, which is averaged out in the structure that is given."]}, "run_times": {"this_property": ["The learned potential PET-OMat, first guess at the structure, which DFT may not use (12 atoms): 15 s on 4 vCPUs (AMD EPYC).", "The learned potential PET-OMat, screening and relaxations of candidate slabs, 3 runs (at most 96 atoms): from 71 s (1 face) to 5.5 min (14 faces) on 16 vCPUs (AMD EPYC), summing to 8.1 min.", "r²SCAN relaxation in a fixed cell, 4 runs (spin-polarised, cell with vacuum): from 58 s (48 atoms, 25 k-points, 5 steps) to 3.9 min (36 atoms, 25 k-points, 6 steps) on 16 vCPUs (AMD EPYC), summing to 9.2 min.", "r²SCAN single point, 7 runs (spin-polarised): from 33 s (12 atoms, 1,008 k-points) to 4.9 min (36 atoms, 56 k-points, cell with vacuum) on 16 vCPUs (AMD EPYC), summing to 13 min.", "r²SCAN single point with band energies (48 atoms, 49 k-points, bands at 20 k-points, spin-polarised, cell with vacuum): 1.8 min on 16 vCPUs (AMD EPYC).", "Together these used 8.6 vCPU-hours.", "These runs were for 4 cuts of its faces together."]}}